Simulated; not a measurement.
{"material": "amorphous Sn₆₄Ge₂₁In₁₅ oxide", "family": "amorphous oxide semiconductors", "design": {"base": "Sn", "second": "In", "second_percent": 15, "third": "Ge", "third_percent": 21, "fourth": null, "fourth_percent": 0}, "nominal_atomic_percent": {"Ge": 7.18, "In": 5.13, "O": 65.81, "Sn": 21.88}, "method": "One cell of this glass, which learned potentials quenched from the melt and DFT then relaxed. One cell's values scatter about the glass's. Springs kept the hot anions from pairing. So fast a quench leaves more disorder than a real glass has, and the composition may really crystallise or unmix. VASP then calculated the cells in r²SCAN+rVV10 at one k-point, without spin. A cell counts as relaxed if no force is over 0.15 eV/Å. A learned potential proposes how the ions follow a strain or a field, and directions in which it slides are pinned. That can leave one cell's modulus a fifth too high. The moduli are Voigt's averages, an upper bound. Neighbours are counted within 1.32 times the cation's usual distance to its three nearest anions, and their means are over the cations. The mean bond length averages each kind of bond's median. The formation energy is from the elements' crystals and molecules, whose runs had their own cutoff and k-meshes, with no correction. The electrons' responses are plain r²SCAN's. ε∞ is from our DFT code, by perturbation theory on a 3×3×3 mesh, with the cells as VASP had relaxed them. The ions' part of κ is VASP's, with Born charges from a finite field at one k-point. The spectrum is VASP's, of independent electrons on a 3×3×3 mesh, with the empty bands raised by HSE06's shift. Tauc's line is fitted where α is 30,000 to 200,000 per cm, and no gap is given where it ends well below the cells' lowest transitions. The index is at 633 nm, from our DFT code's ε∞, with that spectrum's dispersion.", "check_against_measurements": {"summary": "Against measurements on dense films and bulk glasses of oxides and oxynitrides, this method's mean error, and its root-mean-square error in a change, were: density 1% low and 5% (45 cases); Young's modulus 18% low and 21% (29 cases); index 1% high and 3% (34 cases); dielectric constant κ 3% low and 37% (76 cases); Tauc gap 13% low and 23% (31 cases, and 1 with no value). Over amorphous materials of all sorts, they were 1% high and 2% for 50 bond lengths, and 1% high and 13% for 53 coordination numbers. No formation energy or thermal conductivity was compared. Those cases had ε∞ from VASP's finite field at one k-point, so the index and κ with our DFT code's ε∞ haven't been compared with measurements.", "properties": {"density": {"bar": "met", "least_change_taken_as_resolved": "12%"}, "Young's modulus": {"bar": "missed, with an error in a change of 21% (23% among films), against a bar of 11% and 64% for predicting no change", "least_change_taken_as_resolved": "26%"}, "refractive index": {"bar": "missed, with an error in a change of 4.1% among films, against a bar of 3.5% and 19% for predicting no change", "least_change_taken_as_resolved": "7%"}, "dielectric constant κ": {"bar": "missed, with an error in a change of 37% (45% among films), against a bar of 15% and 90% for predicting no change", "least_change_taken_as_resolved": "57%"}, "mean bond length": {"bar": "missed, with an error in a change of 2.7% among films, against a bar of 2% and 22% for predicting no change", "least_change_taken_as_resolved": "4%"}, "mean coordination number": {"bar": "missed, with an error in a change of 13% (15% among films), against a bar of 10% and 69% for predicting no change", "least_change_taken_as_resolved": "17%"}}}, "atoms_in_the_cell": {"Ge": 7, "In": 6, "O": 67, "Sn": 22}, "density_g_per_cm3": 6.281, "youngs_modulus_gpa": 113.02, "mean_coordination": 5.686, "mean_bond_length_angstrom": 2.045, "formation_energy_ev_per_atom": -1.732, "static_dielectric_constant": 13.399, "refractive_index": 2.096, "bulk_modulus_gpa": 104.053, "shear_modulus_gpa": 42.844, "electronic_dielectric_constant": 4.184, "hse06_gap_between_levels_at_gamma_ev": 2.375, "failures": [], "structure_from_the_learned_potential": {"cubic_cell_side_angstrom": 10.899, "positions_angstrom": {"Ge": [[7.611, 3.562, 6.52], [2.025, 1.782, 7.968], [0.163, 5.796, 4.531], [5.986, 2.027, 10.386], [10.15, 0.478, 0.695], [5.091, 7.722, 3.199], [0.026, 8.33, 6.888]], "In": [[2.747, 6.513, 7.541], [2.494, 9.653, 9.006], [4.459, 3.984, 7.738], [0.867, 3.097, 2.295], [4.75, 10.452, 1.163], [8.242, 10.737, 7.253]], "O": [[8.13, 8.28, 2.932], [0.596, 5.147, 2.832], [9.562, 6.529, 3.846], [9.347, 1.547, 10.54], [5.883, 4.126, 6.173], [7.109, 2.967, 0.563], [3.388, 5.142, 9.08], [4.044, 7.915, 4.635], [8.837, 7.071, 8.743], [5.279, 8.711, 10.867], [6.773, 1.093, 3.287], [5.984, 6.316, 3.695], [1.309, 10.749, 3.808], [3.961, 7.488, 1.863], [1.857, 8.208, 6.629], [0.003, 9.006, 5.065], [1.351, 0.337, 8.559], [10.807, 2.055, 4.021], [3.473, 5.1, 3.082], [2.485, 3.482, 0.721], [10.523, 7.128, 0.541], [8.169, 8.3, 0.263], [3.791, 2.051, 8.241], [5.714, 9.331, 2.936], [6.979, 7.742, 5.791], [0.681, 5.743, 8.694], [10.35, 6.682, 6.318], [2.928, 10.161, 0.109], [6.843, 10.771, 0.834], [4.194, 10.177, 7.795], [9.866, 0.836, 6.214], [0.515, 4.469, 5.557], [0.04, 9.863, 0.272], [8.287, 3.421, 4.892], [5.62, 3.641, 3.23], [6.091, 0.632, 9.321], [0.756, 1.169, 1.347], [4.882, 7.153, 7.12], [1.681, 1.869, 6.199], [9.446, 10.897, 2.292], [6.311, 10.516, 6.158], [5.004, 5.133, 0.669], [6.022, 6.413, 9.486], [0.392, 8.638, 8.606], [3.332, 10.169, 5.375], [9.231, 3.018, 2.241], [1.249, 3.164, 8.642], [6.653, 8.972, 8.205], [2.317, 6.199, 0.373], [9.212, 8.915, 6.811], [4.469, 1.856, 5.589], [3.44, 10.889, 2.658], [4.739, 1.833, 0.712], [8.002, 5.303, 1.244], [2.779, 2.589, 3.207], [8.475, 10.135, 4.562], [8.756, 10.12, 9.312], [3.131, 7.75, 9.208], [7.127, 1.945, 7.192], [1.593, 8.489, 2.564], [7.83, 5.295, 7.172], [1.644, 6.781, 4.387], [3.427, 4.987, 6.164], [5.852, 3.469, 9.317], [8.562, 4.476, 9.631], [9.434, 3.466, 7.257], [0.11, 4.058, 0.401]], "Sn": [[2.122, 6.464, 2.329], [4.105, 3.536, 1.823], [6.739, 4.921, 10.561], [4.781, 4.995, 4.651], [9.861, 8.433, 9.989], [6.923, 7.06, 7.74], [3.067, 1.059, 4.45], [8.962, 6.965, 1.703], [6.931, 9.562, 10.082], [9.726, 5.372, 8.057], [10.709, 2.681, 5.908], [9.182, 3.43, 0.305], [1.747, 10.308, 1.673], [8.725, 8.098, 4.939], [2.055, 8.803, 4.596], [1.66, 4.558, 10.095], [7.52, 10.261, 2.717], [5.236, 0.956, 7.218], [7.484, 2.875, 3.139], [4.218, 6.915, 10.655], [4.985, 8.982, 6.307], [10.28, 0.111, 4.329]]}}, "structure_relaxed_by_dft": {"cubic_cell_side_angstrom": 10.887, "positions_angstrom": {"Ge": [[7.602, 3.563, 6.513], [2.029, 1.771, 7.958], [0.162, 5.784, 4.54], [5.988, 2.019, 10.371], [10.131, 0.477, 0.678], [5.091, 7.718, 3.193], [0.022, 8.318, 6.881]], "In": [[2.739, 6.506, 7.539], [2.495, 9.636, 9.0], [4.447, 3.974, 7.717], [0.855, 3.097, 2.299], [4.744, 10.452, 1.163], [8.243, 10.724, 7.259]], "O": [[8.103, 8.275, 2.929], [0.584, 5.144, 2.831], [9.543, 6.522, 3.852], [9.334, 1.555, 10.51], [5.878, 4.134, 6.16], [7.106, 2.962, 0.56], [3.393, 5.126, 9.073], [4.037, 7.9, 4.63], [8.835, 7.059, 8.742], [5.282, 8.698, 10.868], [6.776, 1.103, 3.286], [5.986, 6.306, 3.686], [1.296, 10.746, 3.8], [3.951, 7.487, 1.86], [1.856, 8.207, 6.623], [10.885, 8.997, 5.055], [1.346, 0.329, 8.552], [10.768, 2.058, 4.022], [3.459, 5.105, 3.071], [2.484, 3.461, 0.709], [10.527, 7.113, 0.575], [8.161, 8.269, 0.265], [3.793, 2.041, 8.241], [5.702, 9.338, 2.938], [6.955, 7.738, 5.778], [0.685, 5.741, 8.691], [10.356, 6.656, 6.316], [2.926, 10.155, 0.111], [6.848, 10.765, 0.831], [4.184, 10.158, 7.776], [9.87, 0.817, 6.221], [0.528, 4.447, 5.554], [0.044, 9.845, 0.276], [8.284, 3.419, 4.883], [5.61, 3.638, 3.226], [6.09, 0.617, 9.311], [0.749, 1.179, 1.336], [4.874, 7.141, 7.115], [1.687, 1.845, 6.181], [9.435, 10.876, 2.282], [6.311, 10.501, 6.14], [5.007, 5.125, 0.668], [6.015, 6.41, 9.474], [0.392, 8.627, 8.6], [3.325, 10.162, 5.358], [9.231, 3.023, 2.233], [1.25, 3.167, 8.61], [6.657, 8.965, 8.199], [2.321, 6.181, 0.37], [9.187, 8.888, 6.804], [4.468, 1.862, 5.59], [3.435, 0.004, 2.66], [4.74, 1.828, 0.715], [7.988, 5.298, 1.238], [2.77, 2.599, 3.212], [8.458, 10.133, 4.557], [8.763, 10.106, 9.316], [3.125, 7.736, 9.208], [7.118, 1.945, 7.19], [1.59, 8.489, 2.56], [7.827, 5.303, 7.147], [1.637, 6.781, 4.383], [3.406, 4.988, 6.149], [5.845, 3.464, 9.303], [8.553, 4.476, 9.612], [9.421, 3.457, 7.253], [0.112, 4.053, 0.388]], "Sn": [[2.104, 6.467, 2.32], [4.094, 3.536, 1.82], [6.732, 4.913, 10.537], [4.765, 4.995, 4.644], [9.863, 8.409, 9.99], [6.912, 7.052, 7.729], [3.055, 1.07, 4.454], [8.95, 6.952, 1.719], [6.935, 9.546, 10.077], [9.722, 5.364, 8.045], [10.699, 2.667, 5.916], [9.173, 3.433, 0.298], [1.74, 10.309, 1.673], [8.702, 8.096, 4.929], [2.05, 8.796, 4.594], [1.665, 4.549, 10.079], [7.509, 10.257, 2.713], [5.238, 0.949, 7.209], [7.479, 2.887, 3.131], [4.217, 6.906, 10.649], [4.984, 8.968, 6.29], [10.26, 0.114, 4.325]]}}, "run_times": ["r²SCAN response to a field in our DFT code, 4 runs (97 to 102 atoms): 27 to 36 s each on one H100."]}